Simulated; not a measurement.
{"formula": "V2O5", "space_group": "Pnma", "property": "point defect", "of": {"defect": "Cr on V's site", "site": ["V", "4c", 0.374, 0.25, 0.0168]}, "method": {"name": "r²SCAN+rVV10 supercell at one k-point, searched from several starting structures in PBEsol, relaxed in VASP, given its energies by single points in our DFT code, corrected for its size, and set against HSE06's band edges", "program": "VASP 6.6.1 for the supercells' structures, with our DFT code for their energies, our DFT code for the band edges and the permittivity, and pydefect 0.10.1 for the correction", "known_error": "Twenty-nine levels of Ti to Cu, nearly all in tetrahedral semiconductors, were 0.2 eV from measured ones on average, but both in gaps of over 3.5 eV were 0.8 too high; formation energies were 0.5 eV off for Schottky and Frenkel pairs, nearly all in halides, and a like calculation of neutral oxygen vacancies was 0.8 eV off. All those tests but the oxygen vacancies' had VASP's energies for the supercells, and not our DFT code's. The cells weren't relaxed again in our DFT code, which would usually change the energies only slightly. A capture's relaxation and emission peak are more sensitive to that."}, "notes": ["Charges from +1 to −1 were calculated, in a supercell of 84 atoms whose images lie 9.8 Å apart. There, at one mean-value k-point, away from Γ, VASP relaxed 14 defect structures with PBEsol, and then, with r²SCAN+rVV10, the best at each charge that the defect held. A relaxation stops, often at its first step in the second functional, once it is predicted to gain under 4 meV more in the first or 8 meV in the second, and that gain is counted. One that runs out of steps may have up to 50 meV left. The size correction (after Kumagai and Oba) uses a static permittivity of 7 to 21 by axis. Of two sites it is on the one that is lowest at a charge of +1, by 0.02 eV in PBEsol. Its other charges were started only there, and on another site its levels may differ.", "Only the nearest neighbours are listed, so longer bonds may be left out. In such a compound of V, HSE06's gap may be too wide as well as too narrow, and the levels' depths err with it. The edges' error also passes into the formation energies of charged states, and of those with a shallow or localised carrier.", "The remaining notes are on the crystal's structure and ground state.", "In our tests on thirteen oxides of pentavalent V, the gap in r²SCAN was from 13% narrower than the measured one to 30% wider, and more often wider."], "caution": "Some of these results are doubtful; see the notes after them.", "values": {"host_band_gap_eV": 3.56, "stable_charges": [1, 0], "further_charges_may_be_stable": true, "transition_levels": [{"charges": "+1/0", "above_valence_band_eV": 1.62, "below_conduction_band_eV": 1.94}], "formation_energy_with_fermi_level_at_valence_band_top_eV": {"+1": -0.76, "0": 0.87}, "formation_energy_with_fermi_level_in_mid_gap_eV": 0.87, "growth_for_these_energies": {"chemical_potentials_from_elements_at_0_K_eV": {"Cr": -5.39, "V": -6.62}, "in_equilibrium_with": ["solid V₃O₇ from the Materials Project", "solid Cr₂V₄O₁₃ from the Materials Project"]}, "unpaired_electrons": {"+1": 0, "0": 1}, "capture_of_a_carrier": {"charge_before": 1, "captures": "electron", "zero_phonon_line_eV": 1.94, "relaxation_energy_eV": 0.71, "mean_phonon_energy_meV": 77, "huang_rhys_factor": 9.2, "classical_barrier_to_nonradiative_capture_eV": 0.53, "emission_peak_if_radiative_eV": 1.23, "emission_width_at_300_K_eV": 0.58}}, "structure": {"cell": {"a": 9.897, "b": 3.555, "c": 9.849}, "sites": [["V", "4c", 0.0703, 0.25, 0.1064], ["V", "4c", 0.374, 0.25, 0.0168], ["O", "4c", 0.0711, 0.25, 0.5372], ["O", "4c", 0.2441, 0.25, 0.1437], ["O", "4c", 0.2882, 0.25, 0.8826], ["O", "4c", 0.4359, 0.25, 0.544], ["O", "4c", 0.4955, 0.25, 0.2523]], "relaxed_in": "r²SCAN+rVV10", "starting_structure": "a calculated one from the Materials Project"}, "ground_state": {"method": "r²SCAN+rVV10", "program": "our DFT code", "energy_above_hull_meV_per_atom": 26, "magnetic_order": "none"}, "notes_on_the_results": {"notes": ["Aligned by the mean electrostatic potential, HSE06's valence-band top lies 0.63 eV below r²SCAN+rVV10's, and its conduction-band bottom 0.64 eV above r²SCAN+rVV10's, whose gap is 2.30 eV with the supercell's settings. Unless it is said below, a deep level stays put while those edges move, so its depth changes by that edge's shift.", "The formation energies and levels are from single points in our DFT code with r²SCAN+rVV10, at the same k-point, on the structures that VASP relaxed: the perfect cell's and the defect's at charges of +1, 0 and −1. The elements' energies are our DFT code's too, as the chemical potentials are. The structures, the spins, the orbitals that decide which states count and the relaxation that follows a capture are VASP's. So are r²SCAN's own gap and band edges above, and the energy by which the perfect crystal traps a carrier, which therefore compares only roughly with the energies here.", "At a charge of +1, it has 4 O at 1.55 to 1.80 Å, where V had 4 O at 1.57 to 1.87 Å. At a charge of 0, with one unpaired electron and 71% of the atoms' spin on one Cr, it has 4 O at 1.56 to 1.86 Å, where V had 4 O at 1.57 to 1.87 Å. At a charge of −1, it has 4 O at 1.55 to 1.86 Å, where V had 4 O at 1.57 to 1.87 Å.", "By these energies the crystal can't form from O₂ at 1000 K and 1 bar (−1.10 eV for O), so the growth that needs the least of that gas is taken, whether or not it is the best.", "At a charge of +1 the defect can capture an electron from the conduction-band bottom, which frees 1.94 eV. The atoms then move, by 1.6 amu^½ Å in mass-weighted distance, and give 0.71 eV to phonons, so the emission peaks at 1.23 eV. Of that relaxation, 0.25 eV is the correction for the cell's size, mostly for the ions' polarisation beyond it. The motion and its forces are only those within the cell. By the forces that set off that motion, the phonons' mean energy is 77 meV, and so the Huang–Rhys factor is 9.2. That makes the band 0.55 eV wide at half its height in the cold, and 0.58 eV at 300 K. The two states' parabolas cross 0.53 eV up, which is the classical barrier to capture without light. Any error in HSE06's gap passes into these energies. Stiff modes rule the phonons' mean energy, so the Huang–Rhys factor is a lower bound. This isn't the light of a transition within Cr's own d or f shells, which wasn't calculated. The electron is taken from its band's edge, though by this method it first traps itself in this crystal, by 0.22 eV, which would lower the zero-phonon line by as much. In our tests in GaN, this method's emission peaks were 0.15 to 0.9 eV too low.", "At a charge of −1 at least one starting structure didn't settle, or rearranged the whole cell, and is left out. Where Cr has a partly filled d or f shell, its levels are less sure, since r²SCAN misplaces such a shell.", "At a charge of −1, but for the move of the conduction-band bottom to HSE06's, electrons are bound hardly more deeply than in the perfect crystal, if at all, and may lie on the host. So that charge isn't counted. Whether a charge more negative than 0 is stable isn't known, since that turns on an energy that this method can't give.", "These numbers aren't settled, and are only for information. With the Fermi level at the valence-band top, the formation energy came out at 4.33 eV at a charge of −1. Counted from the valence-band top, the runs put the level (0/−1) at 3.46 eV.", "With the Fermi level less than 0.76 eV above the valence-band top its energy is below zero, so it would form until it had pushed the Fermi level back.", "The remaining notes are on the crystal's structure and ground state.", "The crystal lies 26 meV per atom above another structure of this formula, one from our own calculations in space group P4/n."]}, "run_times": {"this_property": ["Our DFT code, r²SCAN single point (28 atoms, 32 k-points): 16 s on 4 vCPUs (AMD EPYC).", "Our DFT code, r²SCAN single point (28 atoms, 108 k-points): 9 s on 16 vCPUs (AMD EPYC).", "Our DFT code, r²SCAN single point with band energies, 3 runs (28 atoms, 32 k-points): from 8 s (bands at 30 k-points) to 13 s (bands at 67 k-points) on 16 vCPUs (AMD EPYC), summing to 29 s.", "Our DFT code, r²SCAN single point with band energies (28 atoms, 72 k-points, bands at 4 k-points): 19 s on 4 vCPUs (AMD EPYC).", "Our DFT code, HSE06 single point with band energies (28 atoms, 32 k-points, bands at 2 k-points): 3.0 min on 16 vCPUs (AMD EPYC).", "Our DFT code, r²SCAN DFPT Γ-point phonons, permittivity and Born charges with their ground state (28 atoms, 40 k-points, further k-points of its own for the field's response): 83 s on 16 vCPUs (AMD EPYC).", "pydefect, finite-size charge corrections, 13 runs: 2 to 4 s each on 4 vCPUs, summing to 31 s.", "Our DFT code, r²SCAN+rVV10 single point, 4 runs (84 atoms, 1 k-point): from 42 s to 2.6 min (charged cell) on 4 vCPUs (Intel Xeon), summing to 6.5 min.", "Our DFT code, r²SCAN+rVV10 single point with band energies (28 atoms, 72 k-points, bands at 4 k-points): 35 s on 4 vCPUs (Intel Xeon).", "Its runs, timed or not, include those on the perfect crystal, and any on an element, but not those behind its hull of competing phases."]}}